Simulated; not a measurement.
{"property": "how strain changes a hop's barrier", "host": "polar Hf0.5Zr0.5O2 with its cations ordered", "formula": "HfZrO4", "defect": "an interstitial Ga", "symbol": "Ga_i", "method": "Plane-wave PAW DFT, in a supercell of 144 sites with one k-point away from Γ, Gaussian smearing of 0.01 eV and no symmetry, at 0 K and without vibrations, dispersion or spin–orbit coupling. The starts are the lowest form and the highest saddle of the lowest path for long-range travel that a search with elastic bands had found in r²SCAN, without strain and with an older build. r²SCAN relaxed the atoms to 0.005 eV/Å without strain, and to 0.01 at each strain of the series. The saddle, to twice those forces, came from a minimum-mode search that tested its curvature and order once but not its ends, and was mostly followed by relaxations across that mode and our own Newton steps along it. HSE06 and PBEsol each moved the atoms again, without strain. Each method has its own lattice and elastic constants, and its cutoff's middle is 570 eV in r²SCAN, 510 eV in HSE06 and 510 eV in PBEsol. Each relaxed cell was searched for lower electronic states. A strained one starts from the unstrained structure and magnetic order, so another form may come lower under strain. Dipoles come from the stress less the perfect supercell's, averaged over the defect's own symmetry. Charged formation energies have Kumagai and Oba's correction, with r²SCAN's static permittivity and its slope in the strain. Their dipoles take the band edge's own slope, in place of the program's estimated offset. A barrier is a plain difference of energies.", "known_error": "This kind missed its check against measurements. The main methods missed five measured migration volumes, all small, by 93% of their mean size on average. Only one was in a host with a gap, germanium, where r²SCAN has the right sign but over twice the size. No saddle's anisotropy was checked. A migration volume can depend on the supercell's size, mostly in oxides and Ge. In r²SCAN a larger supercell changed 13 of 77 migration volumes by over 10% and 0.5 Å³, with a median of 19% among those. Ten of them were among the 32 in oxides, and two among the five in Ge.", "definitions": "Strain and stress are positive in tension. The conventional cell's a lies along x and its b in the plane of x and y, and tensors are listed as xx, yy, zz, yz, xz and xy. The elastic dipole is minus the formation energy's slope in the strain, with the atoms' chemical potentials fixed. The relaxation volume is that energy's slope in the pressure, where 1 Å³ is 6.24 meV/GPa. It's the crystal's change of volume at a fixed number of sites. An atom's listed neighbours are only its nearest, and may leave out bonds that are over about a tenth longer. A charged defect's values depend on where its electrons go, and have the Fermi level tied to the valence band's top unless they name the conduction band. Where a strain splits either edge, dipoles and slopes take its mean. The barrier is the saddle's energy over the lowest form's, which needn't lie beside it, and leaves out the defect's formation. The migration dipole is the saddle's less the mean over the lowest form's orientations, and a positive migration volume means that pressure raises the barrier. Under biaxial strain the crystal is a film on the named plane with a free face, and under uniaxial stress a bar along the named direction with free sides, both by linear elasticity.", "notes": ["Another saddle on the path lay within 0.15 eV of this one, and could become the highest under strain.", "Another form lay within 0.15 eV of the lowest, and could fall below it under strain.", "This charge needn't be the stable one at a given Fermi level.", "Without strain, one such path runs only along one line, or any equivalent one, and the search found none as low that spreads further."], "host_crystal": {"space_group": "Pc", "a_b_c_Å": {"r²SCAN": [5.265, 5.051, 5.078], "HSE06": [5.256, 5.046, 5.072], "PBEsol": [5.242, 5.034, 5.056]}, "β_in_r²SCAN_degrees": 90.2, "volume_per_atom_Å3": {"r²SCAN": 11.25, "HSE06": 11.21, "PBEsol": 11.12}, "bulk_modulus_GPa": {"r²SCAN": 214, "HSE06": 215, "PBEsol": 215}, "elastic_constants_in_r²SCAN_GPa": {"C11": 374, "C12": 143, "C13": 108, "C15": -1, "C22": 404, "C23": 130, "C25": 3, "C33": 395, "C35": 2, "C44": 92, "C46": -2, "C55": 89, "C66": 130}, "band_gap_eV": {"r²SCAN": 4.47, "HSE06": 5.63, "PBEsol": 3.93}, "gap_under_pressure_meV_per_GPa": {"r²SCAN": 13.0, "HSE06": 10.9, "PBEsol": 14.0}}, "lowest_form": {"charge": 3, "net_spin_μB": 0, "structure_in_r²SCAN": {"point_group_within_0.1_Å": "1", "in_words": "One Ga lies between the sites, with 6 O at 1.85 to 2.04 Å and 1 Hf at 2.66 Å. The host's other largest moves are O by 0.62 Å, Zr by 0.42 Å, Hf by 0.38 Å and O by 0.33 Å.", "nearest_atoms_Å": ["Ga 0.00 0.00 0.00", "O -1.29 -0.90 -0.98", "O 1.15 1.20 0.98", "O 0.55 1.22 -1.44", "O 0.08 -1.37 1.41", "O -1.34 1.19 0.88", "O 1.33 -1.31 -0.83", "Hf 2.64 0.24 -0.20", "Zr -0.71 0.06 2.69", "O 1.16 -1.28 3.92"]}, "Bader_charges_and_volumes_in_r²SCAN": "Ga +1.91 e and 6.4 Å³; the perfect host's Hf +2.73 e and 9.8 Å³; the perfect host's O -1.36 e and 12.0 Å³; the perfect host's Zr +2.70 e and 9.9 Å³", "elastic_dipole_eV": {"r²SCAN": [38.6, 15.7, 19.7, -2.0, -4.9, 0.3], "HSE06": [40.3, 15.7, 20.8, -2.0, -5.0, 0.3], "PBEsol": [34.6, 14.7, 18.0, -1.7, -5.1, 0.5]}, "relaxation_volume_Å3": {"r²SCAN": 19.0, "HSE06": 20.0, "PBEsol": 16.8}, "relaxation_volume_with_the_Fermi_level_at_the_conduction_band_Å3": {"r²SCAN": 25.2, "HSE06": 25.2, "PBEsol": 23.6}}, "saddle": {"charge": 3, "net_spin_μB": 0, "structure_in_r²SCAN": {"point_group_within_0.1_Å": "1", "in_words": "One Ga lies between the sites, with 3 O at 1.76 to 1.78 Å. The host's other largest moves are O by 0.60 Å, Zr by 0.52 Å, Hf by 0.47 Å and O by 0.37 Å.", "nearest_atoms_Å": ["Ga 0.00 0.00 0.00", "O 1.62 -0.57 0.40", "O -1.26 -1.21 0.35", "O -0.14 1.64 -0.67", "O 0.14 -0.94 -1.90", "Hf 1.27 0.77 -2.12", "Zr -2.38 0.53 1.03"]}, "Bader_charges_and_volumes_in_r²SCAN": "Ga +1.80 e and 7.4 Å³", "elastic_dipole_eV": {"r²SCAN": [34.8, 11.3, 17.7, -10.8, -5.3, -0.4], "HSE06": [35.9, 11.9, 19.8, -10.8, -5.9, -0.4], "PBEsol": [33.4, 11.0, 15.9, -10.1, -4.4, -0.3]}, "relaxation_volume_Å3": {"r²SCAN": 16.5, "HSE06": 17.7, "PBEsol": 15.1}, "relaxation_volume_with_the_Fermi_level_at_the_conduction_band_Å3": {"r²SCAN": 22.8, "HSE06": 23.0, "PBEsol": 21.8}}, "hop": {"largest_moves_between_its_ends": "Ga by (-0.5, -0.6, -1.6) Å", "barrier_eV": {"r²SCAN": 2.1, "HSE06": 2.17, "PBEsol": 1.93}, "migration_dipole_eV": {"r²SCAN": [-3.8, -4.3, -2.0, -10.8, -0.4, -0.4], "HSE06": [-4.4, -3.8, -0.9, -10.8, -0.9, -0.4], "PBEsol": [-1.2, -3.8, -2.1, -10.1, 0.7, -0.3]}, "migration_volume_Å3": {"r²SCAN": -2.5, "HSE06": -2.2, "PBEsol": -1.7}, "slopes_of_the_barrier": {"meV_per_%_of_biaxial_strain": {"(0 0 1)": {"r²SCAN": 70, "HSE06": 76, "PBEsol": 35}}, "meV_per_%_of_strain_under_uniaxial_stress": {"[1 0 0]": {"r²SCAN": 22, "HSE06": 31, "PBEsol": -5}}}, "classical_rates_with_an_assumed_prefactor_of_1e13_per_s": {"at_400_°C": {"log10_of_hops_per_s": {"r²SCAN": -2.7, "HSE06": -3.2, "PBEsol": -1.5}, "factor_at_1_GPa_of_pressure": {"r²SCAN": 1.3, "HSE06": 1.3, "PBEsol": 1.2}, "range_of_the_methods_in_decades": 1.7}}}, "agreement_of_the_methods": "Each of the defect's volumes and slopes has 3 methods. Of the 7 that aren't close to zero, they differ on the sign of 1 (the uniaxial slope for the barrier on [1 0 0]), and their range is a median 16% of the largest size.", "series_in_r²SCAN": {"hydrostatic_pressure": {"volume_change_%": [-1.5, 0.0, 1.5], "pressure_GPa": [3.35, 0.0, -3.07], "lowest_form": {"mean_distance_from_Ga_to_its_6_nearest_O_Å": [1.954, 1.957, 1.962]}, "saddle": {"mean_distance_from_Ga_to_its_3_nearest_O_Å": [1.768, 1.774, 1.779]}, "barrier_eV": [2.048, 2.096, 2.15]}, "biaxial_strain_on_(0 0 1)": {"strain_%": [-2.0, -1.0, 0.0, 1.0, 2.0], "stress_GPa": [-10.07, -4.84, 0.0, 4.34, 8.03], "volume_change_per_unit_strain": 1.4, "lowest_form": {"mean_distance_from_Ga_to_its_6_nearest_O_Å": [1.952, 1.955, 1.957, 1.961, 1.966]}, "saddle": {"mean_distance_from_Ga_to_its_3_nearest_O_Å": [1.769, 1.771, 1.774, 1.776, 1.778]}, "barrier_eV": [1.975, 2.033, 2.096, 2.176, 2.271]}, "uniaxial_stress_along_[1 0 0]": {"strain_%": [-1.0, 0.0, 1.0], "stress_GPa": [-3.23, 0.0, 3.01], "volume_change_per_unit_strain": 0.53, "lowest_form": {"mean_distance_from_Ga_to_its_6_nearest_O_Å": [1.958, 1.957, 1.957]}, "saddle": {"mean_distance_from_Ga_to_its_3_nearest_O_Å": [1.772, 1.774, 1.775]}, "barrier_eV": [2.083, 2.096, 2.129]}}, "run_times": ["r²SCAN relaxation and search for lower states of the perfect supercell, in the DFT code (144 atoms): 185 s on 8 vCPUs (AMD EPYC).", "r²SCAN relaxation and search for lower states, in the DFT code (145 atoms): 341 s on 8 vCPUs (AMD EPYC).", "r²SCAN relaxations and searches for lower states under strain of the perfect supercell, in the DFT code, 3 runs (144 atoms): 378 to 863 s each on 8 vCPUs (AMD EPYC).", "r²SCAN relaxations and searches for lower states under strain, in the DFT code (145 atoms): 2,139 s on 8 vCPUs (AMD EPYC).", "r²SCAN saddle search and search for lower states, in the DFT code (145 atoms): 899 s on 8 vCPUs (AMD EPYC).", "r²SCAN saddle searches and searches for lower states under strain, in the DFT code (145 atoms): 2,173 s on 8 vCPUs (AMD EPYC).", "HSE06 relaxation and search for lower states of the perfect supercell, in the DFT code (144 atoms): 38 s on one H100.", "HSE06 relaxation and search for lower states, in the DFT code (145 atoms): 38 s on one H200.", "HSE06 saddle search and search for lower states, in the DFT code (145 atoms): 43 s on one H200.", "PBEsol relaxation and search for lower states of the perfect supercell, in the DFT code (144 atoms): 92 s on 8 vCPUs (AMD EPYC).", "PBEsol relaxation and search for lower states, in the DFT code (145 atoms): 165 s on 8 vCPUs (AMD EPYC).", "PBEsol saddle search and search for lower states, in the DFT code (145 atoms): 215 s on 8 vCPUs (AMD EPYC)."]}